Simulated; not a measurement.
{"formula": "FeTe2O5", "space_group": "Pna2_1", "property": "electronic permittivity and Born charges", "method": {"name": "HSE06 perturbation theory, with the ions held, on the structure from r²SCAN+U (U = 2.5 eV on Fe), in its magnetic order", "program": "dft", "known_error": "In our tests of HSE06 on 15 magnetic insulators, beside four in which it gave no value or didn't finish, the electronic permittivity was typically 6% from the measured one, and no crystal's mean error was much over 10%, except in two compounds of Eu, whose values were 20 and 51% too high."}, "notes": ["The indices and the reflectance, at normal incidence, hold well below the gap and above the vibrations, and the polarisability is by Clausius and Mossotti's relation. A single permittivity is a mean over directions, and the single index and the reflectance follow from the mean electronic permittivity. The principal indices are listed lowest first, and the birefringence is their spread.", "Tensors have x along a and y in the plane of a and b, and a Born tensor is that of the atom at its site's listed position, with a row for each direction of the field. An element's sites are numbered in the structure's order.", "The structure's stability wasn't tested in HSE06.", "The values leave out spin–orbit coupling.", "The remaining notes are on the crystal's structure and ground state.", "In our tests on oxides, the gap in r²SCAN with a U missed measured ones by 0.5 eV on average, and was about as often too wide as too narrow.", "r²SCAN+U can choose the wrong magnetic order, or give one to a crystal that really has none.", "With a U, an order of the d orbitals can distort a crystal far more than it really does."], "caution": "Some of these results are doubtful; see the notes after them.", "values": {"electronic_permittivity": 4.31, "refractive_index": 2.08, "principal_refractive_indices": [2.04, 2.086, 2.102], "birefringence": 0.063, "reflectance_below_the_gap": 0.122, "electronic_polarisability_Å3_per_formula_unit": 15.1, "electronic_permittivity_tensor": [[4.42, 0, 0], [0, 4.16, 0], [0, 0, 4.35]], "born_charges_e": [{"site": "Fe", "mean": 2.6, "tensor": [[2.28, -0.08, 0.13], [-0.1, 2.79, 0.09], [-0.02, 0.07, 2.75]]}, {"site": "Te1", "mean": 4.0, "tensor": [[4.43, -0.1, 1.3], [-0.52, 3.62, -0.39], [1.55, -0.61, 3.94]]}, {"site": "Te2", "mean": 3.87, "tensor": [[4.28, -0.04, -1.36], [-0.38, 3.51, 0.43], [-1.47, 0.75, 3.82]]}, {"site": "O1", "mean": -1.9, "tensor": [[-1.45, 0.09, -0.43], [0.37, -1.81, -1.07], [0.02, -0.86, -2.43]]}, {"site": "O2", "mean": -1.89, "tensor": [[-1.41, 0.03, 0.48], [0.34, -1.77, 1.04], [-0.03, 0.72, -2.5]]}, {"site": "O3", "mean": -2.07, "tensor": [[-2.36, -0.92, 0.66], [-1.23, -2.15, 0.48], [0.35, 0.23, -1.71]]}, {"site": "O4", "mean": -2.06, "tensor": [[-2.41, -0.91, -0.72], [-1.32, -2.15, -0.57], [-0.39, -0.26, -1.64]]}, {"site": "O5", "mean": -2.55, "tensor": [[-3.36, -0.02, 1.01], [-0.06, -2.05, 0.01], [2.31, -0.01, -2.23]]}]}, "structure": {"cell": {"a": 6.105, "b": 10.836, "c": 7.277}, "sites": [["Fe", "4a", 0.2485, 0.1936, 0], ["Te", "4a", 0.0116, 0.4059, 0.363], ["Te", "4a", 0.0143, 0.9046, 0.1297], ["O", "4a", 0.0533, 0.3199, 0.1428], ["O", "4a", 0.0536, 0.8181, 0.3475], ["O", "4a", 0.1792, 0.545, 0.3065], ["O", "4a", 0.1861, 0.0422, 0.1897], ["O", "4a", 0.2488, 0.815, 0.9935]], "relaxed_in": "r²SCAN+U (U = 2.5 eV on Fe)", "starting_structure": "a calculated one from the Alexandria database"}, "ground_state": {"method": "r²SCAN+U", "program": "dft", "energy_above_hull_meV_per_atom": 23, "magnetic_order": "antiferromagnetic"}, "notes_on_the_results": {"notes": ["The field's k-mesh was a little too coarse. So HSE06's response is corrected by half of the change that PBEsol+U shows from that mesh to a converged one, since HSE06's electronic permittivity changed by about that share in our tests. Uncorrected, the mean electronic permittivity is 4.29.", "The remaining notes are on the crystal's structure and ground state.", "The crystal's relaxation began in space group Pbcn with 32 atoms in the primitive cell, and didn't keep that symmetry."]}, "run_times": {"this_property": ["HSE06 single point (32 atoms, 12 k-points, spin-polarised): 27 min on 16 vCPUs (Intel Xeon).", "HSE06 DFPT permittivity and Born charges with their ground state (32 atoms, 12 k-points, spin-polarised): 2.0 h on 32 vCPUs (Intel Xeon).", "PBEsol+U single point, 2 runs (32 atoms, 24 k-points, spin-polarised): 2.3 to 2.9 min each on 4 vCPUs (Intel Xeon).", "PBEsol+U single point (32 atoms, 90 k-points, spin-polarised): 81 s on 16 vCPUs (Intel Xeon).", "PBEsol+U search for the lowest filling of the orbitals (32 atoms, 8 k-points, spin-polarised, light settings): 6.7 min on 4 vCPUs (Intel Xeon).", "PBEsol+U single point with band energies, 2 runs (32 atoms, 90 k-points, spin-polarised): 1.7 min (bands at 15 k-points) and 2.2 min (bands at 77 k-points) on 16 vCPUs (Intel Xeon).", "PBEsol+U DFPT permittivity and Born charges with their ground state, 2 runs (32 atoms, spin-polarised): 13 min (12 k-points) and 23 min (36 k-points, 144-point k-mesh for the field's response in a reduced basis) on 16 vCPUs (Intel Xeon).", "Together these used 83 vCPU-hours."]}}